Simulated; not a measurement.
{"formula": "Ba2TeSe", "space_group": "R-3m", "property": "Seebeck coefficient against doping and temperature", "of": {"carriers": "electrons"}, "method": {"name": "Boltzmann equation at a constant relaxation time, on HSE06's bands with spin–orbit coupling, as our own script fitted them to its levels and r²SCAN's", "program": "The DFT code and BoltzTraP2 26.3.1", "known_error": "In our only tests with gaps over 1 eV in r²SCAN, on three oxides and TiCoSb, whose gaps reach 2.2 eV, it fell short of all 14 measured coefficients, typically by a third."}, "notes": ["BoltzTraP2 interpolated the bands from 206 k-points that symmetry leaves distinct, and misses further points near the edges by about 1 meV.", "Each mass is that of one parabolic band with as many electrons and the same conductivity or Seebeck coefficient.", "The values without an axis are for grains of all orientations side by side.", "While one sign of carrier conducts, the coefficient depends on how the relaxation time changes with energy, and not on its length. The second set of values has scattering in proportion to the density of states, which in doped crystals missed measurements by more, nearly always falling short, and sometimes had the wrong sign.", "The highest power factor is sought among the dopings of 10¹⁷ to 10²¹ per cm³ that give the coefficient the carriers' own sign, and leave the Fermi level within 0.5 eV of the gap.", "Doping only moves the Fermi level in the static crystal's bands, which is crude at 10²¹ per cm³. Phonon drag and polarons are left out, and whether the crystal can be so doped or so heated isn't calculated.", "The remaining notes are on the crystal's structure and ground state.", "The gap in r²SCAN+rVV10 is typically 20 to 30% too narrow, by our tests.", "With spin–orbit coupling a gap in r²SCAN+rVV10 is usually too narrow, so it needn't be nearer the real one than the gap without."], "values": {"net_doping_per_cm3": [1e+18, 1e+19, 1e+20, 1e+21], "seebeck_coefficient_microvolt_per_K": {"300 K": [-489, -294, -121, -30], "600 K": [-580, -382, -194, -60], "900 K": [-633, -435, -242, -88]}, "seebeck_coefficient_with_scattering_by_density_of_states_microvolt_per_K": {"300 K": [-439, -247, -88, -17], "600 K": [-531, -335, -152, -36], "900 K": [-584, -386, -196, -56]}, "seebeck_coefficient_by_axis_microvolt_per_K": {"a": {"300 K": [-489, -294, -121, -30], "600 K": [-580, -382, -194, -60], "900 K": [-633, -435, -242, -87]}, "c": {"300 K": [-489, -294, -121, -30], "600 K": [-580, -382, -194, -61], "900 K": [-633, -436, -243, -89]}}, "conductivity_over_relaxation_time_1e18_per_ohm_m_s": {"300 K": [0.072, 0.71, 7.0, 63], "600 K": [0.07, 0.7, 6.9, 63], "900 K": [0.068, 0.68, 6.7, 62]}, "conductivity_over_relaxation_time_by_axis_1e18_per_ohm_m_s": {"a": {"300 K": [0.072, 0.72, 7.1, 63], "600 K": [0.07, 0.7, 6.9, 63], "900 K": [0.068, 0.68, 6.8, 63]}, "c": {"300 K": [0.071, 0.7, 6.9, 62], "600 K": [0.069, 0.69, 6.8, 62], "900 K": [0.067, 0.67, 6.6, 62]}}, "fermi_level_above_the_conduction_band_bottom_eV": {"300 K": [-0.08, -0.02, 0.07, 0.35], "600 K": [-0.22, -0.1, 0.04, 0.35], "900 K": [-0.38, -0.2, 0.0, 0.33]}, "conductivity_mass_in_electron_masses": {"300 K": [0.39, 0.39, 0.4, 0.45], "600 K": [0.4, 0.4, 0.41, 0.45], "900 K": [0.41, 0.42, 0.42, 0.45]}, "seebeck_mass_in_electron_masses": {"300 K": [0.97, 0.97, 0.98, 1.0], "600 K": [0.98, 0.98, 0.98, 1.0], "900 K": [0.98, 0.98, 0.99, 1.0]}, "highest_power_factor_over_relaxation_time_1e10_W_per_m_K2_s": {"300 K": 10, "600 K": 28, "900 K": 51}, "doping_at_that_power_factor_per_cm3": {"300 K": 9e+19, "600 K": 2e+20, "900 K": 4e+20}, "seebeck_coefficient_at_that_power_factor_microvolt_per_K": {"300 K": -128, "600 K": -136, "900 K": -133}, "gap_of_these_bands_eV": 2.13}, "structure": {"cell": {"a": 4.81, "c": 23.646}, "sites": [["Ba", "6c", 0, 0, 0.2451], ["Te", "3a", 0, 0, 0], ["Se", "3b", 0, 0, 0.5]], "relaxed_in": "r²SCAN+rVV10", "starting_structure": "a calculated one from the Alexandria database"}, "ground_state": {"method": "r²SCAN+rVV10", "program": "dft", "energy_above_hull_meV_per_atom": 12, "magnetic_order": "none"}, "notes_on_the_results": {"notes": ["The bands are r²SCAN's, corrected by a fit to HSE06's own levels at 56 k-points. Near the edges the fit misses a point that is left out of it by about 1 meV, on average.", "The bands have a gap of 2.13 eV, against a gap of 1.79 eV in r²SCAN with spin–orbit coupling.", "Within 0.3 eV of their bottom, the conduction bands have minima at the zone-boundary point k = (0, 0.5, 1) (3 valleys). Here k is in the reciprocal axes of the conventional cell. Valleys with a barrier of under 15 meV between them count as one."]}, "run_times": {"this_property": ["r²SCAN single point, 2 runs (4 atoms): 5 s (64 k-points) and 7 s (256 k-points) on 4 vCPUs (AMD EPYC).", "r²SCAN single point with band energies, 2 runs (4 atoms, 64 k-points): 6 s (bands at 9 k-points) and 9 s (bands at 48 k-points) on 4 vCPUs (AMD EPYC).", "r²SCAN+SOC single point with band energies, 3 runs (4 atoms, 64 k-points): from 5 s (bands at 4 k-points) to 18 s (bands at 35 k-points) on 4 vCPUs, summing to 33 s.", "r²SCAN+SOC single point with band energies, 2 runs (4 atoms, 64 k-points): 10 s (bands at 99 k-points) and 14 s (bands at 108 k-points) on 16 vCPUs (AMD EPYC).", "Gaussian-process model of a hybrid's correction to the bands, 3 runs: 1 to 2 s each on 4 vCPUs (Intel Xeon), summing to 4 s.", "HSE06+SOC single point with band energies, 2 runs (4 atoms, 32 k-points, light settings): 52 s (bands at 20 k-points) and 90 s (bands at 28 k-points) on 16 vCPUs (AMD EPYC).", "BoltzTraP2, band interpolation and Boltzmann transport (4 atoms, 4 bands, 206 irreducible k-points): 4 s on 4 vCPUs (Intel Xeon).", "BoltzTraP2, band interpolation and search for valleys (4 atoms, 4 bands, 206 irreducible k-points): 2 s on 4 vCPUs (Intel Xeon).", "Together these used 49 vCPU-minutes."]}}